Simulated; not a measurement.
{"formula": "Ba4GeSb", "space_group": "Pnma", "property": "relaxed structure and formation energy", "method": {"name": "r²SCAN", "program": "dft", "known_error": "On alloys and other crystals with few anions or none in our tests, it missed measured formation enthalpies by 0.05 eV per atom and volumes by 1.5% on average. Its competing phases and elements may have used any of our builds. Put on one zero, their energies agreed within 0.13 meV per atom in nine of ten, but about one magnetic run in fifty ended in another state."}, "notes": ["A learned potential took the relaxation's first steps, and DFT finished it. No distortion of lower symmetry was looked for, except any that an order of spins or orbitals brings, so the crystal may be unstable against one.", "The values with spin–orbit coupling rest on a further run, with no atom moved and the spins started along c. All the others leave it out.", "The hull is built from a list of measured and predicted phases of these elements, in the same method. Most of those were relaxed by a learned potential and then loosely by DFT, which in a few left the potential's cell as it was.", "The states at the Fermi level are averaged over about 0.1 eV.", "A label such as Ba1 counts that element's sites, in the structure's order.", "The formation energy is relative to bcc Ba, diamond Ge and rhombohedral Sb.", "Our list of phases has no other structure of this formula, so none was compared."], "caution": "Some of these results are doubtful; see the notes after them.", "values": {"formation_energy_eV_per_atom": -0.842, "energy_above_hull_meV_per_atom": 40, "cohesive_energy_eV_per_atom": 3.27, "band_gap_eV": 0.0, "states_at_fermi_level_per_eV_per_atom": 0.13, "unenhanced_sommerfeld_coefficient_mJ_per_K2_per_mol_of_atoms": 0.3, "density_g_per_cm3": 4.99, "volume_Å3_per_atom": 41.27, "magnetic_order": "antiferromagnetic", "kind_of_order_is_decided_in_this_method": true, "net_moment_μB_per_formula_unit": 0.0, "formation_energy_with_spin_orbit_eV_per_atom": -0.843, "band_gap_with_spin_orbit_eV": 0.0, "states_at_fermi_level_with_spin_orbit_per_eV_per_atom": 0.13, "dimensions_of_bonding": 3, "is_polar": false, "nearest_neighbours_Å": {"Ba–Ge": 3.29, "Ba–Sb": 3.44}, "neighbours": {"Ba1": "1 Ge at 3.68 Å, 4 Sb (2 at 3.77 and 2 at 3.85 Å) and 6 Ba (2 at 4.02, 2 at 4.15 and 2 at 4.34 Å)", "Ba2": "3 Ge (1 at 3.30 and 2 at 3.77 Å), 1 Sb at 3.50 Å and 8 Ba at 3.66 to 4.37 Å", "Ba3": "2 Ge at 3.29 Å, 2 Sb at 3.44 and 3.49 Å and 8 Ba at 4.09 to 4.34 Å", "Ba4": "3 Ge (1 at 3.62 and 2 at 3.74 Å), 2 Sb at 3.83 Å and 8 Ba at 4.02 to 4.49 Å", "Ge": "9 Ba at 3.29 to 3.77 Å", "Sb": "9 Ba at 3.44 to 3.85 Å"}, "lowest_mixture_of_other_formulas": [{"formula": "Ba5GeSb2", "space_group": "Pnma", "share_of_atoms": 0.667, "formation_energy_eV_per_atom": -1.084, "structure_is_by_analogy": true}, {"formula": "Ba2Ge", "space_group": "Pnma", "share_of_atoms": 0.25, "formation_energy_eV_per_atom": -0.64, "structure_is_from": "the Materials Project"}, {"formula": "Ba", "share_of_atoms": 0.083}], "energy_above_that_mixture_meV_per_atom": 40}, "structure": {"cell": {"a": 9.365, "b": 5.262, "c": 20.101}, "sites": [["Ba", "4c", 0.0247, 0.25, 0.2105], ["Ba", "4c", 0.0305, 0.25, 0.9384], ["Ba", "4c", 0.1324, 0.25, 0.6479], ["Ba", "4c", 0.1444, 0.25, 0.4392], ["Ge", "4c", 0.2582, 0.25, 0.0634], ["Sb", "4c", 0.2735, 0.25, 0.806]], "relaxed_in": "r²SCAN", "before_relaxation": {"source": "a calculated one from the Alexandria database", "space_group": "Pnma", "cell": {"a": 9.252, "b": 5.247, "c": 20.664}, "sites": [["Ba", "4c", 0.0232, 0.25, 0.2165], ["Ba", "4c", 0.0248, 0.25, 0.9348], ["Ba", "4c", 0.1346, 0.25, 0.6484], ["Ba", "4c", 0.141, 0.25, 0.4399], ["Ge", "4c", 0.2496, 0.25, 0.0608], ["Sb", "4c", 0.2707, 0.25, 0.8065]]}}, "notes_on_the_results": {"notes": ["Only some starts reach its moments, and DFT often gives such a metal moments that the real one lacks, so this one's may not be real."]}, "run_times": {"relaxation_and_ground_state": ["The learned potential PET-MAD, first guess at the structure, which DFT may not use (24 atoms): 13 s on 4 vCPUs (AMD EPYC).", "r²SCAN single point (24 atoms, 12 k-points, spin-polarised): 80 s on 4 vCPUs (Intel Xeon).", "r²SCAN single point, 9 runs (light settings): from 12 s (24 atoms, 60 k-points) to 78 s (48 atoms, 24 k-points, spin-polarised) on 16 vCPUs, summing to 6.2 min.", "r²SCAN relaxation, 8 runs: from 35 s (24 atoms, 100 k-points, 2 steps) to 8.4 min (48 atoms, 24 k-points, spin-polarised, 4 steps) on 16 vCPUs, summing to 19 min.", "r²SCAN single point with band energies (48 atoms, 48 k-points, bands at 78 k-points, spin-polarised): 6.6 min on 16 vCPUs (Intel Xeon).", "r²SCAN single point with density of states (48 atoms, 12 k-points, 96-point k-mesh for the density of states, spin-polarised): 6.5 min on 16 vCPUs (Intel Xeon).", "r²SCAN+SOC single point with density of states (48 atoms, 12 k-points, 96-point k-mesh for the density of states): 5.2 h on 16 vCPUs (Intel Xeon).", "Together these used 93 vCPU-hours."]}}